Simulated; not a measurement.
{"formula": "ScAuSn", "space_group": "F-43m", "property": "Seebeck coefficient against doping and temperature", "of": {"carriers": "electrons"}, "method": {"name": "Boltzmann equation at a constant relaxation time, on r²SCAN's bands with spin–orbit coupling", "program": "The DFT code and BoltzTraP2 26.3.1", "known_error": "In our tests on six undoped semimetals at 300 K, it had the wrong sign in four, and missed the measured coefficients by 9 to 177 μV/K. In later tests with the DFT code on ScAs and WSi₂, whose bands overlap by over 1 eV, it had the right signs, and missed their small coefficients by up to 7 μV/K. In our tests on 18 doped crystals with gaps under 1 eV in r²SCAN, it missed 76 measured coefficients by 24 μV/K in the median, and nine in ten by under 100."}, "notes": ["BoltzTraP2 interpolated the bands from 134 k-points that symmetry leaves distinct, and misses further points near the edges by about 1 meV.", "Each mass is that of one parabolic band with as many electrons and the same conductivity or Seebeck coefficient. Those are of the electrons alone, and count the undoped crystal's own among them.", "While one sign of carrier conducts, the coefficient depends on how the relaxation time changes with energy, and not on its length. The second set of values has scattering in proportion to the density of states, which in doped crystals missed measurements by more, nearly always falling short, and sometimes had the wrong sign.", "The highest power factor is sought among the dopings of 10¹⁷ to 10²¹ per cm³ that give the coefficient the carriers' own sign, and leave the Fermi level within 0.5 eV of the gap.", "Doping only moves the Fermi level in the static crystal's bands, which is crude at 10²¹ per cm³. Phonon drag and polarons are left out, and whether the crystal can be so doped or so heated isn't calculated.", "The remaining notes are on the crystal's structure and ground state.", "In an intermetallic compound, boride, carbide or silicide of a transition metal, the gap in r²SCAN can be too wide as well as too narrow.", "With spin–orbit coupling a gap in r²SCAN is usually too narrow, so it needn't be nearer the real one than the gap without."], "caution": "Some of these results are doubtful; see the notes after them.", "values": {"net_doping_per_cm3": [1e+18, 1e+19, 1e+20, 1e+21], "seebeck_coefficient_microvolt_per_K": {"300 K": [-47, -206, -167, -45], "600 K": [-29, -56, -182, -86], "900 K": [-28, -38, -119, -119]}, "seebeck_coefficient_with_scattering_by_density_of_states_microvolt_per_K": {"300 K": [72, -87, -130, -26], "600 K": [51, 34, -101, -53], "900 K": [39, 34, -28, -74]}, "conductivity_over_relaxation_time_1e18_per_ohm_m_s": {"300 K": [0.55, 0.72, 4.8, 45], "600 K": [3.4, 3.5, 5.7, 44], "900 K": [8.0, 8.0, 9.2, 42]}, "undoped_seebeck_coefficient_microvolt_per_K": {"300 K": -22, "600 K": -26, "900 K": -27}, "undoped_seebeck_coefficient_with_scattering_by_density_of_states_microvolt_per_K": {"300 K": 88, "600 K": 53, "900 K": 40}, "undoped_conductivity_over_relaxation_time_1e18_per_ohm_m_s": {"300 K": 0.55, "600 K": 3.4, "900 K": 8.0}, "undoped_carriers_of_each_sign_per_cm3": {"300 K": 5.6e+18, "600 K": 3.6e+19, "900 K": 8.8e+19}, "fermi_level_above_the_conduction_band_bottom_eV": {"300 K": [-0.06, -0.04, 0.03, 0.22], "600 K": [-0.07, -0.06, 0.0, 0.21], "900 K": [-0.08, -0.08, -0.03, 0.19]}, "conductivity_mass_in_electron_masses": {"300 K": [0.59, 0.59, 0.59, 0.63], "600 K": [0.6, 0.6, 0.6, 0.65], "900 K": [0.63, 0.63, 0.63, 0.67]}, "seebeck_mass_in_electron_masses": {"300 K": [1.6, 1.6, 1.6, 1.5], "600 K": [1.6, 1.6, 1.5, 1.5], "900 K": [1.5, 1.5, 1.5, 1.5]}, "highest_power_factor_over_relaxation_time_1e10_W_per_m_K2_s": {"300 K": 14, "600 K": 36, "900 K": 60}, "doping_at_that_power_factor_per_cm3": {"300 K": 2e+20, "600 K": 5e+20, "900 K": 9e+20}, "seebeck_coefficient_at_that_power_factor_microvolt_per_K": {"300 K": -138, "600 K": -127, "900 K": -123}, "gap_of_these_bands_eV": 0.1}, "structure": {"cell": {"a": 6.464}, "sites": [["Sc", "4a", 0, 0, 0], ["Au", "4c", 0.25, 0.25, 0.25], ["Sn", "4b", 0.5, 0.5, 0.5]], "relaxed_in": "r²SCAN", "starting_structure": "a measured one from the Crystallography Open Database"}, "ground_state": {"method": "r²SCAN", "program": "dft", "energy_above_hull_meV_per_atom": 0, "magnetic_order": "none"}, "notes_on_the_results": {"notes": ["The undoped crystal's own electrons and holes change the coefficient by 10 μV/K or more up to 10¹⁹ per cm³ at 300 K, up to 10²⁰ at 600 K and up to 10²⁰ at 900 K, and the second set's often at heavier doping and lower temperature too. Those values hang on the gap, and on giving electrons and holes the same relaxation time. r²SCAN usually makes a gap too narrow. HSE06 gives these bands a gap of 0.17 eV.", "The bands have a gap of 0.10 eV, against a gap of 0.23 eV without spin–orbit coupling. A narrow gap or an overlap can change much with the method, and these results with it.", "Within 0.3 eV of their bottom, the conduction bands have minima at X (3 valleys). Valleys with a barrier of under 15 meV between them count as one.", "The undoped values hang on the gap, and the coefficient above all on the assumption that electrons and holes have the same relaxation time. At 300, 600 and 900 K the two sets disagree even in its sign, so the bands alone don't settle it."]}, "run_times": {"this_property": ["r²SCAN+SOC single point with band energies, 4 runs (3 atoms, 7×7×7 k-mesh): from 9 s (bands at 6 k-points) to 15 s (bands at 79 k-points) on 4 vCPUs (AMD EPYC), summing to 49 s.", "BoltzTraP2, band interpolation and Boltzmann transport (3 atoms, 10 bands, 134 irreducible k-points): 13 s on 4 vCPUs (Intel Xeon).", "BoltzTraP2, band interpolation and search for valleys (3 atoms, 10 bands, 134 irreducible k-points): 9 s on 4 vCPUs (Intel Xeon).", "Together these used 4.7 vCPU-minutes."]}}